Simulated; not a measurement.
{"formula": "Sr2CoFeO6", "space_group": "I4/mmm", "property": "plasma frequency and Fermi velocity", "method": {"name": "r²SCAN+U (U = 2.3 eV on Co and 2.5 eV on Fe)", "program": "The DFT code and BoltzTraP2 26.3.1", "known_error": "In our tests on 28 metals, its plasma frequencies missed the measured ones by 13% in the median and were mostly too high, most of all in the magnets Fe and FeSn, at 1.7 and 2.6 times the measured."}, "notes": ["BoltzTraP2 interpolated the bands from 405 irreducible k-points. The sums over the Fermi surface are at 300 K, without spin–orbit coupling. The plasma frequency is Drude's, unscreened. All electrons are taken to have one mean free path λ, which isn't calculated. Correlations that make electrons heavier are left out.", "These figures depend on the U, and this method can leave a real Mott insulator metallic.", "These are the figures of the magnetic order that is given, and can change much with that order.", "The remaining notes are on the crystal's structure and ground state.", "r²SCAN+U can choose the wrong magnetic order, or give one to a crystal that really has none."], "caution": "The crystal's structure or ground state is in some doubt; see the notes after the results.", "structure": {"cell": {"a": 5.492, "c": 7.56}, "sites": [["Sr", "4d", 0, 0.5, 0.25], ["Co", "2a", 0, 0, 0], ["Fe", "2b", 0, 0, 0.5], ["O", "4e", 0, 0, 0.2367], ["O", "8h", 0.2592, 0.2592, 0]], "relaxed_in": "r²SCAN+U (U = 2.3 eV on Co and 2.5 eV on Fe)", "starting_structure": "a calculated one from the Alexandria database"}, "values": {"plasma_frequency_eV": 2.24, "rms_fermi_velocity_1e5_m_per_s": 4.4, "resistivity_times_mean_free_path_1e-16_ohm_m2": 48.3, "lowest_plasma_frequency_eV": 2.06, "highest_plasma_frequency_eV": 2.56, "resistivity_times_mean_free_path_along_best_axis_1e-16_ohm_m2": 38.7, "resistivity_times_mean_free_path_along_worst_axis_1e-16_ohm_m2": 55.2, "spin_polarisation_of_current_percent": 98}, "ground_state": {"method": "r²SCAN+U", "program": "dft", "energy_above_hull_meV_per_atom": 32, "magnetic_order": "ferromagnetic"}, "notes_on_the_results": {"notes": ["The plasma frequency is 2.06 eV in the ab plane and 2.56 along c, with a root mean square of 2.24.", "The resistivity times λ is 55.2 × 10⁻¹⁶ Ω m² in the ab plane and 38.7 along c, with a harmonic mean of 48.3.", "The mean plasma frequency is 2.23 eV for the majority spin and 0.23 eV for the minority spin, which add in squares. In these sums the two spins have 0.09 and 0.02 states per eV and atom, with root-mean-square velocities of 4.78 and 1.13 × 10⁵ m/s. With one relaxation time, the current's spin polarisation is 98%, in favour of the majority spin.", "The remaining notes are on the crystal's structure and ground state.", "The Co and Fe ions lie on a symmetry axis and, by a rough count from the net moment, may have their d level partly filled, and no run started from a Jahn–Teller distortion that alternates from ion to ion. So r²SCAN+U could have missed a gap that needs such a distortion, or an order of the orbitals or charges.", "The crystal comes out as a metal with its U, which suits insulators: a U favours moments, and an order of charges or orbitals that would open a gap can be missed."]}, "run_times": {"this_property": ["r²SCAN+U single point with band energies, 5 runs (10 atoms, 1,024 k-points, spin-polarised): from 10 s (bands at 163 k-points) to 28 s (bands at 320 k-points) on 16 vCPUs (AMD EPYC), summing to 1.7 min.", "BoltzTraP2, band interpolation and Boltzmann transport, 3 runs (10 atoms, 6 bands): from 7 s (75 irreducible k-points) to 10 s (405 irreducible k-points) on 4 vCPUs (AMD EPYC), summing to 26 s.", "Together these used 29 vCPU-minutes."]}}